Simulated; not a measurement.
{"formula": "Rb3Dy3HfS8", "space_group": "R-3m", "property": "refractive index and optical absorption", "method": {"name": "r²SCAN+rVV10 by independent particles, moved to HSE06's gap, without excitons, local fields, phonons or spin–orbit coupling", "program": "our DFT code", "known_error": "We have no test with 4f electrons held in the core, and in our tests on 54 other crystals with direct gaps over 1.2 eV, it missed the refractive index measured below the gap by 3% on average."}, "notes": ["The 4f electrons of Dy are held in the core, so every transition from or to them is missing, and the real crystal can absorb light below these onsets.", "The onsets share the error of HSE06's gap. In our tests on six semiconductors with 4f electrons in the core, HSE06's gap was narrower than the measured one, mostly an edge of absorption, by 0.35 eV on average and by up to 0.6.", "The remaining notes are on the crystal's structure and ground state.", "Dy is calculated as trivalent, with its 4f electrons held in the core, so their moment and levels are left out. Its PAW file is pslibrary's, regenerated with an added f projector that was set by agreement with VASP.", "The gap in r²SCAN+rVV10 is usually too narrow, but the 4f levels that are left out, above all Pr's and Tb's, can really lie inside a wide gap, and make the real one narrower still."], "values": {"refractive_index_at_long_wavelengths": 2.19, "electronic_permittivity": 4.79, "refractive_index_at_589_nm": 2.31, "refractive_index_at_589_nm_by_polarisation": {"across c": 2.36, "along c": 2.19}, "birefringence_at_long_wavelengths": 0.134, "birefringence_at_589_nm": 0.175, "abbe_number": 13, "onset_of_direct_absorption_at_1_per_μm_eV": 3.38, "onset_above_band_gap_eV": 0.54, "onset_of_direct_absorption_at_10_per_μm_eV": 3.76, "direct_absorption_at_589_nm_per_μm": 0, "efficiency_of_an_ideal_solar_cell_0.5_μm_thick_by_direct_absorption_percent": 2.1}, "structure": {"cell": {"a": 7.873, "c": 23.216}, "sites": [["Rb", "9d", 0.5, 0, 0.5], ["Dy", "9e", 0.5, 0, 0], ["Hf", "3a", 0, 0, 0], ["S", "6c", 0, 0, 0.269], ["S", "18h", 0.1575, 0.8425, 0.0618]], "relaxed_in": "r²SCAN+rVV10", "starting_structure": "a calculated one from the Alexandria database"}, "ground_state": {"method": "r²SCAN+rVV10", "program": "our DFT code", "energy_above_hull_meV_per_atom": 3, "magnetic_order_without_4f_moments": "none"}, "notes_on_the_results": {"notes": ["Every transition is moved up by 0.58 eV, which makes the least direct gap 2.84 eV, as in HSE06. That is also its band gap.", "The transition across r²SCAN+rVV10's least direct gap, at Γ, is weak: its Kane energy 2|p|²/m is 0.02 eV, as a mean over polarisations (0.03 across c and 0.00 along c). That is summed over the 2 transitions within about 0.03 eV of the lowest. The first transition at that point whose mean Kane energy is 1 eV or more lies 0.75 eV higher.", "Direct absorption that is under 1 per μm, but can still matter in a thick piece, begins at the least direct gap of 2.84 eV.", "Some polarisation reaches 1 per μm at 3.31 eV, and at 3.69 eV all of them do, a spread of 0.37 eV. By axis, it is first reached at 3.31 eV across c and 3.69 eV along c.", "Up to 10 eV, the mean ε₂, smoothed by 0.1 eV, has peaks of 7.3 at 4.3 eV and 6.9 at 7.2 eV.", "Sunlight (AM1.5G) offers 2.8 mA/cm² above the band gap of 2.84 eV, of which a film 500 nm thick on a mirror, with no reflection at its front, absorbs 0.9. With only the radiative loss of a perfect absorber with that gap, a film's efficiency would be 2.1%."]}, "run_times": {"this_property": ["Our DFT code, HSE06 single point with band energies (15 atoms, 25 k-points, bands at 3 k-points): 2.5 min on 16 vCPUs (Intel Xeon).", "Our DFT code, r²SCAN+rVV10 single point with independent-particle optics (15 atoms, 50 k-points, 162 bands, k·p interpolation between the k-points): 3.5 min on 4 vCPUs (Intel Xeon).", "Our DFT code, r²SCAN+rVV10 single point with independent-particle optics (15 atoms, 50 k-points, 1 k-point for the optics, 48 empty bands): 72 s on 4 vCPUs (Intel Xeon).", "Together these used 58 vCPU-minutes."]}}